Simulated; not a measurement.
{"formula": "SrMgAsBr", "space_group": "R-3m", "property": "electric field gradients and quadrupole couplings", "method": {"name": "r²SCAN+rVV10", "program": "dft", "known_error": "In our tests on 74 crystals, 83 quadrupole couplings of various elements lay typically 10% from the measured ones, and within 25% four times in five, though small ones can be far off."}, "notes": ["The gradients are for atoms at rest. Vzz is the tensor's principal value of largest size. A coupling is the size of eQVzz/h, for the isotope's tabulated quadrupole moment Q (Stone, IAEA, INDC(NDS)-0833, 2021).", "The remaining notes are on the crystal's structure and ground state.", "The gap in r²SCAN+rVV10 is typically 20 to 30% too narrow, by our tests."], "values": {"sites": {"Sr": {"Vzz_1e21_V_per_m2": 0.55, "asymmetry": 0.0, "isotope": "87Sr", "quadrupole_coupling_size_MHz": 4.07, "highest_NQR_line_MHz": 0.678}, "Mg": {"Vzz_1e21_V_per_m2": 0.065, "asymmetry": 0.0, "isotope": "25Mg", "quadrupole_coupling_size_MHz": 0.311, "highest_NQR_line_MHz": 0.093}, "As": {"Vzz_1e21_V_per_m2": -0.83, "asymmetry": 0.0, "isotope": "75As", "quadrupole_coupling_size_MHz": 6.21, "highest_NQR_line_MHz": 3.1}, "Br": {"Vzz_1e21_V_per_m2": -0.87, "asymmetry": 0.0, "Vzz_axis": "along c", "isotope": "79Br", "quadrupole_coupling_size_MHz": 6.49, "highest_NQR_line_MHz": 3.25}}}, "structure": {"cell": {"a": 4.434, "c": 40.697}, "sites": [["Sr", "6c", 0, 0, 0.0907], ["Mg", "6c", 0, 0, 0.3101], ["As", "6c", 0, 0, 0.3764], ["Br", "6c", 0, 0, 0.2032]], "relaxed_in": "r²SCAN+rVV10", "starting_structure": "a calculated one from the Alexandria database"}, "ground_state": {"method": "r²SCAN+rVV10", "program": "dft", "energy_above_hull_meV_per_atom": 28, "magnetic_order": "none"}, "notes_on_the_results": {"notes": ["By Löwdin's projections, Br's p orbital along the axis of Vzz holds 1.81 electrons, and the two across it 1.80 each on average. These counts move charge from anions to cations, so they compare only between sites with like neighbours, and to about 0.03 electron. In our tests an imbalance of under 0.2 electron followed the gradient poorly."]}, "run_times": {"this_property": ["r²SCAN+rVV10 single point with electric field gradients (8 atoms, 196 k-points): 17 s on 4 vCPUs (AMD EPYC).", "r²SCAN+rVV10 single point (8 atoms, 196 k-points): 20 s on 4 vCPUs (AMD EPYC).", "Together these used 2.5 vCPU-minutes."]}}